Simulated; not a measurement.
{"material": "Ni₃B on β-Ga₂O₃(001)", "family": "contacts to zinc oxide and gallium oxide", "design": {"semiconductor": "beta-Ga2O3", "face": "(001)", "contact": "Ni3B"}, "name": "Ni₃B on β-Ga₂O₃(001)", "semiconductor": "beta-Ga2O3", "semiconductor_face": "(001)", "contact": "Ni3B", "contact_structure": "relaxed from COD 8102955", "contact_space_group": "Pnma", "spin": "none, so any magnetic order is left out", "terminating_element": null, "segregated_element": null, "method": "Periodic cells of alternating semiconductor and contact, each with two interfaces and its own orientation of the contact, which takes the strain. The learned potential PET-MAD chose each cell's endings and arrangement. The DFT code then relaxed all but the semiconductor's middle in r²SCAN (PAW, 480 eV). A barrier joins r²SCAN's Fermi level to the bulk's HSE06 band edges through the electrostatic potential in that middle. It and the interface energy are means of the cell's two interfaces. The interface energy is against the bulk semiconductor and the strained contact, whose strain energy is the learned potential's, at the chemical potentials given, which are in the middle of any range that is left free, and against the pure element for any added atoms. That with no reservoir has each cell at the potentials that favour it least, of those that the two crystals allow. A relaxation has settled once its forces are under 0.12 eV/Å and the next step promises under 0.03 eV, or once they are under 0.35 eV/Å and two steps have gained under 0.03 eV.", "check_against_measurements": {"summary": "This method failed its comparison with measurements on such contacts. Against published electron barriers of 28 contacts on ZnO and β-Ga₂O₃, it was 0.57 eV off (root mean square), and 0.28 eV too low on average. The difference between two contacts was 0.75 eV off, which is worse than the 0.25 eV of predicting none, as it makes barriers vary with the metal far more than measured ones do. Compounds and interface energies are unchecked. That comparison came before the search was made to favour stoichiometric faces, and a rerun of most of its cases was still worse than predicting none. The calculated gaps of ZnO and β-Ga₂O₃ are only 2.50 and 4.19 eV, against a measured 3.35 (as quoted in Allen's thesis, University of Canterbury, 2008) and 4.88 (as quoted by Mock et al., Physical Review B 96, 245205, 2017), so hole barriers are probably too low. So these values are this method's, and aren't known to be a real contact's.", "properties": {}}, "notes": ["every interface is clean and at 0 K; the search lets the outer 3 to 4 Å of each crystal mix, which for a reactive metal can take up most or all of the contact, as that may be only 11 Å thick", "the search is short and can miss the lowest arrangement, and the barriers have no image lowering or band bending", "the k-mesh is shifted to leave out the zone's centre, so states at a band's very edge aren't sampled; a negative barrier means that the Fermi level lies in the band, and its size is rough", "in choosing the cells, any more or less O than a stoichiometric face has was priced at whichever end of the semiconductor's range of chemical potentials favours it least"], "caution": "Some of these results are doubtful; see the notes after them.", "electron_barrier_eV": 0.56, "hole_barrier_eV": 3.63, "hse06_band_gap_eV": 4.19, "interface_energy_J_per_m2": 1.83, "interface_energy_with_no_reservoir_J_per_m2": 2.0, "values_are": "means over the cells", "cells_without_a_result": 0, "barrier_standard_error_eV": 0.16, "barrier_standard_error_is": "from the 0.27 eV by which such a contact's cells usually scatter", "chemical_potentials_against_the_elements_eV": {"Ga": -2.61, "O": -1.74, "Ni": -0.16, "B": -0.48}, "cells": [{"contact_face": "(100)", "contact_strains_percent": [5.0, -6.6], "area_angstrom2": 55.9, "formula": "B26Ga48Ni68O72", "electron_barrier_eV": 0.39, "hole_barrier_eV": 3.8, "interface_energy_J_per_m2": 1.62, "rough_electron_barriers_at_the_semiconductors_upper_and_lower_faces_from_the_field_in_its_middle_eV": [0.28, 0.5], "k_mesh": [4, 4, 1], "largest_force_eV_per_angstrom": 0.103, "relaxation_settled": true, "thickest_mixed_layer_angstrom": 0.0, "contact_atoms": 94, "contact_atoms_over_3.6_angstrom_from_the_semiconductors": 64, "structure_from_the_learned_potential": {"lattice_angstrom": [[4.557, 6.128, 0.0], [-4.557, 6.128, 0.0], [-0.336, 0.9, 38.419]], "species": ["Ni", "Ni", "Ni", "Ni", "B", "B", "Ni", "Ni", "Ni", "Ni", "B", "B", "Ni", "Ni", "Ni", "Ni", "Ni", "Ni", "Ni", "B", "B", "B", "O", "O", "O", "Ga", "Ga", "Ga", "O", "O", "O", "Ga", "Ga", "Ga", "O", "O", "O", "O", "O", "O", "Ga", "Ga", "Ga", "O", "O", "O", "Ga", "Ga", "Ga", "O", "O", "O", "O", "O", "O", "Ga", "Ga", "Ga", "O", "O", "O", "Ga", "Ga", "Ga", "O", "O", "O", "O", "O", "O", "Ga", "Ga", "Ga", "O", "O", "O", "Ga", "Ga", "Ga", "O", "O", "O", "O", "O", "O", "Ga", "Ga", "Ga", "O", "O", "O", "Ga", "Ga", "Ga", "O", "O", "O", "O", "O", "O", "Ga", "Ga", "Ga", "O", "O", "O", "Ga", "Ga", "Ga", "O", "O", "O", "O", "O", "O", "Ga", "Ga", "Ga", "O", "O", "O", "Ga", "Ga", "Ga", "O", "O", "O", "O", "O", "O", "Ga", "Ga", "Ga", "O", "O", "O", "Ga", "Ga", "Ga", "O", "O", "O", "B", "Ni", "B", "B", "Ni", "Ni", "Ni", "Ni", "Ni", "Ni", "Ni", "Ni", "B", "B", "Ni", "Ni", "Ni", "Ni", "B", "B", "Ni", "Ni", "Ni", "Ni", "Ni", "Ni", "Ni", "Ni", "B", "B", "Ni", "Ni", "Ni", "Ni", "B", "B", "Ni", "Ni", "Ni", "Ni", "Ni", "Ni", "Ni", "Ni", "B", "B", "Ni", "Ni", "Ni", "Ni", "B", "B", "Ni", "Ni", "Ni", "Ni", "Ni", "Ni", "Ni", "Ni", "B", "B", "Ni", "Ni", "Ni", "Ni", "B", "B", "Ni", "Ni", "Ni", "Ni"], "cartesian_positions_angstrom": [[2.254, 7.61, -14.938], [-2.359, 7.688, -14.83], [-2.31, 3.835, -14.787], [2.187, 3.937, -14.715], [-1.41, 5.726, -14.511], [3.162, 5.719, -14.499], [0.062, 2.686, -13.991], [0.231, 8.631, -13.892], [-3.331, 5.771, -13.699], [1.112, 6.004, -13.591], [-1.852, 2.591, -13.306], [-1.774, 8.81, -13.232], [3.538, 6.892, -13.004], [-1.087, 6.865, -12.96], [-0.76, 10.56, -12.887], [-0.956, 4.506, -12.788], [1.442, 4.078, -12.351], [-3.23, 7.79, -12.289], [1.442, 9.88, -12.271], [-2.734, 5.621, -11.853], [0.265, 5.65, -11.76], [2.646, 5.501, -11.727], [-2.956, 6.394, -10.738], [2.934, 6.265, -10.651], [0.078, 6.332, -10.61], [0.039, 9.536, -10.377], [-1.588, 3.407, -10.368], [1.508, 3.366, -10.188], [-0.073, 2.334, -9.933], [-1.465, 8.524, -9.854], [1.518, 8.508, -9.742], [-0.027, 0.502, -9.409], [-1.481, 6.672, -9.38], [1.516, 6.676, -9.317], [0.009, 10.866, -8.932], [-1.516, 4.729, -8.922], [1.508, 4.696, -8.811], [-3.04, 6.778, -8.133], [3.049, 6.751, -8.074], [-0.007, 6.759, -8.053], [-3.035, 4.818, -7.479], [-0.003, 4.819, -7.425], [3.034, 4.82, -7.421], [0.002, 2.919, -7.147], [-1.524, 9.056, -7.12], [1.521, 9.067, -7.095], [-3.04, 8.085, -6.776], [3.04, 8.104, -6.767], [-0.0, 8.114, -6.756], [-1.528, 5.18, -6.295], [0.008, 11.307, -6.298], [1.517, 5.197, -6.27], [3.041, 7.596, -5.027], [-0.002, 7.595, -5.021], [-3.04, 7.594, -5.032], [-1.519, 4.751, -4.484], [0.0, 10.878, -4.484], [1.519, 4.751, -4.484], [-1.519, 9.885, -4.196], [0.0, 3.757, -4.196], [1.519, 9.885, -4.196], [-1.519, 7.976, -3.866], [0.0, 1.848, -3.866], [1.519, 7.976, -3.866], [-1.519, 6.085, -3.178], [0.0, 12.213, -3.178], [1.519, 6.085, -3.178], [3.038, 8.141, -2.462], [0.0, 8.141, -2.462], [-3.038, 8.141, -2.462], [3.038, 6.251, -1.775], [0.0, 6.251, -1.775], [-3.038, 6.251, -1.775], [3.038, 4.341, -1.445], [0.0, 4.341, -1.445], [-3.038, 4.341, -1.445], [-1.519, 3.348, -1.156], [0.0, 9.476, -1.156], [1.519, 3.348, -1.156], [-1.519, 6.604, -0.616], [0.0, 0.476, -0.616], [1.519, 6.604, -0.616], [-1.519, 2.88, 0.616], [0.0, 9.008, 0.616], [1.519, 2.88, 0.616], [-1.519, 6.136, 1.156], [0.0, 0.008, 1.156], [1.519, 6.136, 1.156], [3.038, 5.143, 1.445], [0.0, 5.143, 1.445], [-3.038, 5.143, 1.445], [-1.519, 9.361, 1.775], [0.0, 3.233, 1.775], [1.519, 9.361, 1.775], [-1.519, 7.471, 2.462], [0.0, 1.343, 2.462], [1.519, 7.471, 2.462], [-1.519, 3.399, 3.178], [0.0, 9.527, 3.178], [1.519, 3.399, 3.178], [3.038, 7.636, 3.866], [0.0, 7.636, 3.866], [-3.038, 7.636, 3.866], [3.038, 5.727, 4.196], [0.0, 5.727, 4.196], [-3.038, 5.727, 4.196], [-1.519, 4.734, 4.484], [0.0, 10.861, 4.484], [1.519, 4.734, 4.484], [-1.52, 8.018, 5.024], [0.002, 1.884, 5.041], [1.519, 8.01, 5.039], [-1.508, 4.295, 6.284], [-0.008, 10.418, 6.274], [1.516, 4.299, 6.297], [-1.516, 7.514, 6.759], [0.0, 1.392, 6.787], [1.518, 7.513, 6.786], [-0.003, 6.549, 7.127], [3.037, 6.563, 7.147], [-3.032, 6.558, 7.141], [-3.041, 4.657, 7.397], [3.032, 4.672, 7.439], [0.01, 4.649, 7.454], [-1.523, 8.855, 8.071], [1.539, 8.878, 8.088], [-0.005, 2.701, 8.144], [-0.012, 10.936, 8.813], [-1.491, 4.733, 8.868], [1.508, 4.763, 8.94], [0.014, 8.991, 9.33], [1.535, 2.848, 9.399], [-1.542, 2.839, 9.462], [0.095, 7.148, 9.805], [-3.001, 7.101, 9.876], [2.961, 7.133, 9.933], [-1.375, 6.056, 10.184], [-0.056, 12.211, 10.229], [1.492, 6.032, 10.464], [-1.451, 9.285, 10.603], [1.411, 9.452, 10.664], [0.043, 3.071, 10.771], [-1.424, 9.822, 11.864], [-2.804, 6.638, 11.924], [1.071, 9.942, 11.883], [0.374, 3.641, 11.985], [-0.53, 5.441, 12.324], [-0.31, 11.497, 12.422], [-0.52, 7.768, 12.359], [-0.366, 1.646, 12.539], [1.816, 4.958, 12.676], [-2.656, 8.71, 13.214], [1.81, 8.504, 13.231], [-2.65, 4.74, 13.338], [2.724, 6.693, 13.314], [-1.667, 6.667, 13.542], [-0.308, 9.621, 13.748], [-0.182, 3.678, 13.905], [0.756, 6.601, 14.118], [-3.604, 6.696, 14.3], [-2.091, 3.538, 14.761], [2.371, 3.644, 14.762], [3.259, 5.456, 14.794], [-1.176, 1.703, 14.93], [-1.268, 7.847, 15.116], [-1.265, 5.481, 15.163], [1.052, 8.506, 15.733], [1.03, 2.454, 15.796], [-3.607, 4.735, 15.737], [1.05, 4.802, 15.8], [0.203, 6.655, 16.066], [-0.032, 0.476, 16.084], [-1.417, 3.539, 16.607], [-1.387, 9.793, 16.574], [-2.629, 6.642, 16.881], [2.218, 6.651, 16.756], [0.549, 9.689, 17.327], [0.514, 3.603, 17.352], [-0.419, 7.835, 17.581], [-0.344, 1.688, 17.697], [-0.43, 5.486, 17.623], [-0.343, 11.593, 17.724], [1.891, 8.508, 18.378], [-2.65, 8.565, 18.389], [-2.662, 4.738, 18.396], [1.863, 4.795, 18.37], [-1.722, 6.673, 18.695], [2.776, 6.653, 18.677], [-0.245, 3.61, 19.193], [-0.197, 9.667, 19.197], [-3.622, 6.65, 19.505], [0.807, 6.668, 19.424], [-2.176, 3.573, 19.956], [2.399, 3.606, 19.947], [-1.277, 5.496, 20.278], [3.336, 5.46, 20.201], [-1.26, 7.843, 20.306], [-1.22, 1.688, 20.244], [1.077, 8.511, 21.026], [1.032, 2.429, 21.003], [-3.542, 4.733, 21.03], [1.008, 4.78, 20.971], [0.145, 6.646, 21.305], [0.073, 0.483, 21.332], [-1.343, 3.599, 21.782], [-1.458, 9.769, 21.823], [-2.555, 6.641, 22.09], [2.128, 6.592, 22.036], [0.487, 9.689, 22.59], [0.56, 3.625, 22.568], [-0.45, 7.837, 22.817], [-0.375, 1.674, 22.873], [-0.375, 5.502, 22.903], [-0.361, 11.553, 22.966]]}, "structure_relaxed_in_r2scan": {"lattice_angstrom": [[4.557, 6.128, 0.0], [-4.557, 6.128, 0.0], [-0.335, 0.83, 38.395]], "species": ["Ni", "Ni", "Ni", "Ni", "B", "B", "Ni", "Ni", "Ni", "Ni", "B", "B", "Ni", "Ni", "Ni", "Ni", "Ni", "Ni", "Ni", "B", "B", "B", "O", "O", "O", "Ga", "Ga", "Ga", "O", "O", "O", "Ga", "Ga", "Ga", "O", "O", "O", "O", "O", "O", "Ga", "Ga", "Ga", "O", "O", "O", "Ga", "Ga", "Ga", "O", "O", "O", "O", "O", "O", "Ga", "Ga", "Ga", "O", "O", "O", "Ga", "Ga", "Ga", "O", "O", "O", "O", "O", "O", "Ga", "Ga", "Ga", "O", "O", "O", "Ga", "Ga", "Ga", "O", "O", "O", "O", "O", "O", "Ga", "Ga", "Ga", "O", "O", "O", "Ga", "Ga", "Ga", "O", "O", "O", "O", "O", "O", "Ga", "Ga", "Ga", "O", "O", "O", "Ga", "Ga", "Ga", "O", "O", "O", "O", "O", "O", "Ga", "Ga", "Ga", "O", "O", "O", "Ga", "Ga", "Ga", "O", "O", "O", "O", "O", "O", "Ga", "Ga", "Ga", "O", "O", "O", "Ga", "Ga", "Ga", "O", "O", "O", "B", "Ni", "B", "B", "Ni", "Ni", "Ni", "Ni", "Ni", "Ni", "Ni", "Ni", "B", "B", "Ni", "Ni", "Ni", "Ni", "B", "B", "Ni", "Ni", "Ni", "Ni", "Ni", "Ni", "Ni", "Ni", "B", "B", "Ni", "Ni", "Ni", "Ni", "B", "B", "Ni", "Ni", "Ni", "Ni", "Ni", "Ni", "Ni", "Ni", "B", "B", "Ni", "Ni", "Ni", "Ni", "B", "B", "Ni", "Ni", "Ni", "Ni", "Ni", "Ni", "Ni", "Ni", "B", "B", "Ni", "Ni", "Ni", "Ni", "B", "B", "Ni", "Ni", "Ni", "Ni"], "cartesian_positions_angstrom": [[2.254, 7.65, -14.959], [-2.357, 7.728, -14.855], [-2.336, 3.875, -14.785], [2.149, 3.984, -14.743], [-1.429, 5.74, -14.533], [3.169, 5.75, -14.524], [0.045, 2.734, -13.996], [0.219, 8.668, -13.909], [-3.349, 5.819, -13.704], [1.191, 6.107, -13.496], [-1.897, 2.624, -13.318], [-1.775, 8.864, -13.259], [3.578, 6.938, -13.055], [-1.073, 6.879, -13.004], [-0.781, 10.605, -12.918], [-0.996, 4.509, -12.733], [1.43, 4.116, -12.36], [-3.185, 7.837, -12.333], [1.399, 9.92, -12.269], [-2.698, 5.685, -11.873], [0.202, 5.719, -11.763], [2.645, 5.624, -11.79], [-2.952, 6.383, -10.709], [2.93, 6.246, -10.618], [0.07, 6.321, -10.566], [0.038, 9.526, -10.384], [-1.578, 3.407, -10.39], [1.508, 3.352, -10.21], [-0.073, 2.338, -9.885], [-1.464, 8.532, -9.81], [1.526, 8.508, -9.745], [-0.025, 0.494, -9.429], [-1.484, 6.674, -9.373], [1.523, 6.676, -9.318], [0.009, 10.863, -8.898], [-1.515, 4.728, -8.886], [1.51, 4.683, -8.796], [-3.041, 6.781, -8.117], [3.048, 6.749, -8.061], [-0.002, 6.761, -8.037], [-3.034, 4.824, -7.485], [-0.003, 4.821, -7.435], [3.037, 4.822, -7.434], [0.001, 2.929, -7.094], [-1.522, 9.064, -7.071], [1.522, 9.073, -7.065], [-3.04, 8.088, -6.778], [3.039, 8.101, -6.772], [0.002, 8.114, -6.757], [-1.528, 5.183, -6.28], [0.01, 11.307, -6.283], [1.518, 5.197, -6.259], [3.04, 7.611, -5.015], [-0.001, 7.61, -5.008], [-3.039, 7.607, -5.018], [-1.519, 4.751, -4.484], [0.0, 10.878, -4.484], [1.519, 4.751, -4.484], [-1.519, 9.885, -4.196], [0.0, 3.757, -4.196], [1.519, 9.885, -4.196], [-1.519, 7.976, -3.866], [0.0, 1.848, -3.866], [1.519, 7.976, -3.866], [-1.519, 6.085, -3.178], [0.0, 12.213, -3.178], [1.519, 6.085, -3.178], [3.038, 8.141, -2.462], [0.0, 8.141, -2.462], [-3.038, 8.141, -2.462], [3.038, 6.251, -1.775], [0.0, 6.251, -1.775], [-3.038, 6.251, -1.775], [3.038, 4.341, -1.445], [0.0, 4.341, -1.445], [-3.038, 4.341, -1.445], [-1.519, 3.348, -1.156], [0.0, 9.476, -1.156], [1.519, 3.348, -1.156], [-1.519, 6.604, -0.616], [0.0, 0.476, -0.616], [1.519, 6.604, -0.616], [-1.519, 2.88, 0.616], [0.0, 9.008, 0.616], [1.519, 2.88, 0.616], [-1.519, 6.136, 1.156], [0.0, 0.008, 1.156], [1.519, 6.136, 1.156], [3.038, 5.143, 1.445], [0.0, 5.143, 1.445], [-3.038, 5.143, 1.445], [-1.519, 9.361, 1.775], [0.0, 3.233, 1.775], [1.519, 9.361, 1.775], [-1.519, 7.471, 2.462], [0.0, 1.343, 2.462], [1.519, 7.471, 2.462], [-1.519, 3.399, 3.178], [0.0, 9.527, 3.178], [1.519, 3.399, 3.178], [3.038, 7.636, 3.866], [0.0, 7.636, 3.866], [-3.038, 7.636, 3.866], [3.038, 5.727, 4.196], [0.0, 5.727, 4.196], [-3.038, 5.727, 4.196], [-1.519, 4.734, 4.484], [0.0, 10.861, 4.484], [1.519, 4.734, 4.484], [-1.52, 8.009, 5.009], [0.002, 1.875, 5.025], [1.518, 8.001, 5.025], [-1.51, 4.307, 6.274], [-0.006, 10.432, 6.266], [1.516, 4.308, 6.281], [-1.517, 7.532, 6.763], [-0.002, 1.413, 6.792], [1.515, 7.534, 6.793], [-0.004, 6.56, 7.092], [3.036, 6.575, 7.104], [-3.034, 6.57, 7.098], [-3.04, 4.675, 7.414], [3.028, 4.691, 7.452], [0.011, 4.663, 7.461], [-1.519, 8.874, 8.056], [1.536, 8.896, 8.079], [-0.011, 2.725, 8.127], [-0.007, 10.966, 8.803], [-1.503, 4.766, 8.845], [1.51, 4.793, 8.891], [0.01, 9.016, 9.332], [1.532, 2.882, 9.402], [-1.541, 2.865, 9.478], [0.083, 7.173, 9.793], [-3.012, 7.136, 9.846], [2.961, 7.151, 9.914], [-1.397, 6.097, 10.186], [-0.054, 12.245, 10.263], [1.484, 6.07, 10.498], [-1.46, 9.352, 10.565], [1.413, 9.451, 10.642], [0.046, 3.168, 10.713], [-1.422, 9.744, 11.882], [-2.806, 6.626, 11.946], [1.118, 9.745, 11.936], [0.369, 3.523, 12.009], [-0.566, 5.386, 12.315], [-0.316, 11.447, 12.445], [-0.492, 7.729, 12.376], [-0.375, 1.585, 12.627], [1.801, 4.927, 12.662], [-2.645, 8.687, 13.184], [1.831, 8.445, 13.285], [-2.656, 4.697, 13.329], [2.718, 6.621, 13.336], [-1.654, 6.626, 13.551], [-0.302, 9.572, 13.772], [-0.207, 3.615, 13.913], [0.756, 6.55, 14.146], [-3.592, 6.653, 14.315], [-2.112, 3.508, 14.787], [2.374, 3.597, 14.777], [3.276, 5.409, 14.82], [-1.183, 1.652, 14.992], [-1.28, 7.8, 15.123], [-1.253, 5.437, 15.148], [1.041, 8.462, 15.765], [1.024, 2.412, 15.808], [-3.592, 4.687, 15.745], [1.054, 4.756, 15.81], [0.187, 6.615, 16.088], [0.01, 0.434, 16.094], [-1.409, 3.504, 16.615], [-1.393, 9.738, 16.586], [-2.6, 6.601, 16.862], [2.193, 6.604, 16.764], [0.547, 9.651, 17.333], [0.52, 3.565, 17.358], [-0.434, 7.794, 17.606], [-0.357, 1.646, 17.685], [-0.435, 5.444, 17.628], [-0.356, 11.551, 17.706], [1.885, 8.467, 18.371], [-2.659, 8.524, 18.383], [-2.668, 4.702, 18.393], [1.865, 4.754, 18.37], [-1.738, 6.626, 18.691], [2.781, 6.609, 18.675], [-0.227, 3.57, 19.198], [-0.183, 9.634, 19.204], [-3.641, 6.613, 19.468], [0.814, 6.624, 19.409], [-2.168, 3.535, 19.932], [2.406, 3.566, 19.932], [-1.263, 5.453, 20.26], [3.348, 5.419, 20.198], [-1.249, 7.802, 20.279], [-1.209, 1.652, 20.226], [1.079, 8.477, 20.995], [1.042, 2.397, 20.982], [-3.523, 4.702, 21.008], [1.031, 4.747, 20.971], [0.147, 6.611, 21.284], [0.086, 0.453, 21.303], [-1.364, 3.557, 21.77], [-1.448, 9.715, 21.809], [-2.542, 6.618, 22.046], [2.136, 6.573, 21.996], [0.493, 9.65, 22.554], [0.54, 3.588, 22.539], [-0.431, 7.789, 22.808], [-0.366, 1.643, 22.833], [-0.408, 5.462, 22.86], [-0.373, 11.516, 22.91]]}}, {"contact_face": "(011)", "contact_strains_percent": [-1.8, -6.2], "area_angstrom2": 74.5, "formula": "B33Ga64Ni88O96", "electron_barrier_eV": 0.46, "hole_barrier_eV": 3.72, "interface_energy_J_per_m2": 1.96, "rough_electron_barriers_at_the_semiconductors_upper_and_lower_faces_from_the_field_in_its_middle_eV": [0.24, 0.69], "k_mesh": [4, 4, 1], "largest_force_eV_per_angstrom": 0.1, "relaxation_settled": true, "thickest_mixed_layer_angstrom": 0.0, "contact_atoms": 121, "contact_atoms_over_3.6_angstrom_from_the_semiconductors": 81, "structure_from_the_learned_potential": {"lattice_angstrom": [[4.557, 6.128, 0.0], [-7.596, 6.128, 0.0], [0.315, 2.551, 37.519]], "species": ["Ni", "Ni", "Ni", "Ni", "Ni", "Ni", "Ni", "Ni", "B", "B", "B", "B", "Ni", "Ni", "Ni", "Ni", "B", "Ni", "Ni", "Ni", "Ni", "B", "B", "Ni", "Ni", "Ni", "B", "Ni", "O", "O", "O", "O", "Ga", "Ga", "Ga", "Ga", "O", "O", "O", "O", "Ga", "Ga", "Ga", "Ga", "O", "O", "O", "O", "O", "O", "O", "O", "Ga", "Ga", "Ga", "Ga", "O", "O", "O", "O", "Ga", "Ga", "Ga", "Ga", "O", "O", "O", "O", "O", "O", "O", "O", "Ga", "Ga", "Ga", "Ga", "O", "O", "O", "O", "Ga", "Ga", "Ga", "Ga", "O", "O", "O", "O", "O", "O", "O", "O", "Ga", "Ga", "Ga", "Ga", "O", "O", "O", "O", "Ga", "Ga", "Ga", "Ga", "O", "O", "O", "O", "O", "O", "O", "O", "Ga", "Ga", "Ga", "Ga", "O", "O", "O", "O", "Ga", "Ga", "Ga", "Ga", "O", "O", "O", "O", "O", "O", "O", "O", "Ga", "Ga", "Ga", "Ga", "O", "O", "O", "O", "Ga", "Ga", "Ga", "Ga", "O", "O", "O", "O", "O", "O", "O", "O", "Ga", "Ga", "Ga", "Ga", "O", "O", "O", "O", "Ga", "Ga", "Ga", "Ga", "O", "O", "O", "O", "O", "O", "O", "O", "Ga", "Ga", "Ga", "Ga", "O", "O", "O", "O", "Ga", "Ga", "Ga", "Ga", "O", "O", "O", "O", "B", "B", "Ni", "Ni", "Ni", "Ni", "B", "B", "Ni", "B", "Ni", "Ni", "Ni", "Ni", "Ni", "Ni", "Ni", "B", "B", "B", "B", "Ni", "Ni", "Ni", "Ni", "Ni", "Ni", "Ni", "Ni", "Ni", "Ni", "Ni", "Ni", "Ni", "Ni", "Ni", "Ni", "B", "B", "B", "B", "Ni", "Ni", "Ni", "Ni", "Ni", "Ni", "Ni", "Ni", "B", "B", "B", "B", "Ni", "Ni", "Ni", "Ni", "Ni", "Ni", "Ni", "Ni", "Ni", "Ni", "Ni", "Ni", "Ni", "Ni", "Ni", "Ni", "B", "B", "B", "B", "Ni", "Ni", "Ni", "Ni", "Ni", "Ni", "Ni", "Ni", "B", "B", "B", "B", "Ni", "Ni", "Ni", "Ni", "Ni", "Ni", "Ni", "Ni"], "cartesian_positions_angstrom": [[-4.219, 5.957, -14.465], [-4.033, 10.698, -14.475], [-0.444, 2.823, -14.445], [-0.284, 7.634, -14.413], [-3.715, 8.293, -14.077], [-2.816, 2.609, -14.095], [0.064, 5.231, -13.941], [-6.466, 5.647, -13.901], [-3.195, 4.495, -13.723], [0.765, 1.448, -13.707], [1.959, 5.399, -13.65], [-1.829, 8.381, -13.468], [-2.01, 6.317, -13.44], [1.71, 3.392, -13.445], [3.525, 6.721, -13.396], [-0.374, 9.791, -13.089], [-1.741, 2.175, -12.607], [-1.574, 4.115, -12.569], [1.278, 6.943, -12.563], [-2.643, 10.042, -12.517], [-5.302, 7.289, -12.5], [-4.37, 9.113, -12.346], [-0.59, 5.761, -12.062], [0.088, 2.384, -12.046], [-3.699, 5.263, -11.952], [-2.97, 7.757, -11.88], [-5.86, 5.304, -11.877], [2.758, 4.871, -11.868], [-0.116, 6.303, -10.927], [-6.04, 6.19, -10.799], [3.002, 6.216, -10.593], [-3.083, 6.398, -10.574], [0.014, 9.59, -10.39], [-1.582, 3.443, -10.322], [1.608, 3.444, -10.244], [-3.064, 9.524, -10.175], [0.025, 2.35, -10.007], [1.482, 8.485, -9.947], [-1.469, 8.529, -9.894], [-4.584, 8.504, -9.641], [-0.044, 0.451, -9.484], [-1.532, 6.654, -9.418], [1.574, 6.646, -9.412], [-4.554, 6.619, -9.344], [-1.512, 4.71, -8.904], [-4.566, 4.698, -8.856], [1.459, 4.718, -8.844], [-3.027, 10.826, -8.83], [0.008, 6.767, -8.176], [-6.117, 6.749, -8.143], [3.048, 6.762, -8.07], [-3.013, 6.75, -8.036], [-0.002, 4.819, -7.451], [-1.516, 10.943, -7.43], [-3.045, 4.823, -7.432], [3.035, 4.846, -7.387], [0.004, 2.916, -7.181], [-3.037, 2.922, -7.155], [-1.522, 9.049, -7.124], [-4.565, 9.081, -7.043], [0.001, 8.084, -6.805], [-6.082, 8.078, -6.796], [-1.515, 1.977, -6.77], [-3.044, 8.101, -6.748], [-3.028, 11.334, -6.272], [-4.562, 5.198, -6.279], [1.502, 5.216, -6.277], [-1.51, 5.167, -6.294], [0.001, 7.605, -5.047], [-1.519, 1.482, -5.027], [-3.037, 7.586, -5.012], [-6.082, 7.6, -5.039], [-3.038, 10.878, -4.484], [-4.557, 4.751, -4.484], [1.519, 4.751, -4.484], [-1.519, 4.751, -4.484], [0.0, 3.757, -4.196], [-4.557, 9.885, -4.196], [-3.038, 3.757, -4.196], [-1.519, 9.885, -4.196], [0.0, 1.848, -3.866], [-4.557, 7.976, -3.866], [1.519, 7.976, -3.866], [-1.519, 7.976, -3.866], [-3.038, 12.213, -3.178], [-4.557, 6.085, -3.178], [1.519, 6.085, -3.178], [-1.519, 6.085, -3.178], [0.0, 8.141, -2.462], [-1.519, 2.013, -2.462], [-3.038, 8.141, -2.462], [-6.076, 8.141, -2.462], [0.0, 6.251, -1.775], [3.038, 6.251, -1.775], [-3.038, 6.251, -1.775], [-6.076, 6.251, -1.775], [0.0, 4.341, -1.445], [3.038, 4.341, -1.445], [-3.038, 4.341, -1.445], [-1.519, 10.469, -1.445], [0.0, 9.476, -1.156], [-1.519, 3.348, -1.156], [-3.038, 9.476, -1.156], [1.519, 3.348, -1.156], [0.0, 0.476, -0.616], [-4.557, 6.604, -0.616], [1.519, 6.604, -0.616], [-1.519, 6.604, -0.616], [0.0, 9.008, 0.616], [-1.519, 2.88, 0.616], [-3.038, 9.008, 0.616], [1.519, 2.88, 0.616], [0.0, 0.008, 1.156], [-4.557, 6.136, 1.156], [1.519, 6.136, 1.156], [-1.519, 6.136, 1.156], [0.0, 5.143, 1.445], [3.038, 5.143, 1.445], [-3.038, 5.143, 1.445], [-6.076, 5.143, 1.445], [0.0, 3.233, 1.775], [-4.557, 9.361, 1.775], [-3.038, 3.233, 1.775], [-1.519, 9.361, 1.775], [0.0, 1.343, 2.462], [-4.557, 7.471, 2.462], [1.519, 7.471, 2.462], [-1.519, 7.471, 2.462], [0.0, 9.527, 3.178], [-1.519, 3.399, 3.178], [-3.038, 9.527, 3.178], [1.519, 3.399, 3.178], [0.0, 7.636, 3.866], [-1.519, 1.509, 3.866], [-3.038, 7.636, 3.866], [-6.076, 7.636, 3.866], [0.0, 5.727, 4.196], [3.038, 5.727, 4.196], [-3.038, 5.727, 4.196], [-6.076, 5.727, 4.196], [-4.557, 4.734, 4.484], [-1.519, 4.734, 4.484], [-3.038, 10.861, 4.484], [1.519, 4.734, 4.484], [-0.0, 1.889, 5.044], [-4.558, 8.029, 5.019], [1.517, 8.004, 5.031], [-1.513, 8.011, 5.038], [-4.57, 4.278, 6.28], [-1.503, 4.286, 6.294], [-3.038, 10.421, 6.28], [1.514, 4.339, 6.303], [1.515, 7.487, 6.761], [-4.55, 7.529, 6.758], [-1.522, 7.514, 6.781], [0.015, 1.387, 6.788], [-3.039, 6.533, 7.058], [-6.061, 6.56, 7.116], [3.047, 6.568, 7.16], [-0.008, 6.572, 7.206], [-3.045, 4.65, 7.399], [-1.531, 10.806, 7.427], [3.05, 4.661, 7.448], [0.011, 4.67, 7.465], [-4.574, 8.866, 8.056], [-3.058, 2.709, 8.073], [-1.509, 8.856, 8.115], [0.037, 2.716, 8.15], [-3.015, 10.914, 8.853], [-4.545, 4.768, 8.852], [-1.459, 4.727, 8.89], [1.518, 4.773, 8.92], [-1.52, 2.796, 9.295], [-0.039, 8.993, 9.384], [-3.046, 8.992, 9.375], [1.558, 2.838, 9.466], [-2.986, 7.104, 9.671], [-6.109, 7.086, 9.877], [3.082, 7.138, 9.909], [-0.015, 7.132, 10.029], [-4.518, 6.097, 10.218], [-1.582, 6.039, 10.319], [1.612, 6.012, 10.367], [-3.032, 12.162, 10.392], [-3.015, 3.259, 10.555], [-4.483, 9.246, 10.607], [-1.509, 9.438, 10.801], [0.183, 3.2, 10.986], [-2.964, 2.607, 11.75], [-1.689, 10.35, 11.873], [-4.558, 7.911, 11.944], [-2.664, 4.696, 11.991], [-3.838, 10.415, 11.985], [0.087, 7.345, 12.086], [0.662, 3.752, 12.117], [-3.175, 6.57, 12.456], [-4.912, 5.616, 12.54], [1.955, 7.34, 12.631], [-2.241, 8.413, 12.589], [1.605, 5.424, 12.646], [-1.171, 2.661, 12.721], [-7.17, 5.871, 13.187], [-1.569, 6.198, 13.457], [2.076, 3.215, 13.513], [-3.432, 2.843, 13.593], [-5.715, 7.281, 13.519], [-0.689, 8.102, 13.789], [3.235, 5.029, 13.77], [-1.862, 4.222, 13.852], [-1.057, 10.034, 13.966], [0.036, 4.315, 14.051], [-3.832, 7.404, 14.147], [2.888, 6.911, 14.205], [-3.498, 5.036, 14.537], [0.37, 1.891, 14.543], [0.52, 6.724, 14.564], [-3.305, 9.732, 14.539], [-5.684, 6.113, 15.208], [-1.888, 3.012, 15.452], [-1.723, 7.76, 15.419], [2.106, 4.74, 15.4], [-5.219, 8.49, 15.861], [-1.389, 5.377, 15.812], [4.22, 5.786, 15.824], [0.293, 8.933, 15.863], [-4.572, 4.75, 16.159], [-0.734, 1.596, 16.173], [-3.309, 8.592, 16.189], [0.51, 5.523, 16.189], [-3.624, 6.6, 16.476], [0.235, 3.522, 16.462], [-1.792, 10.062, 16.442], [2.024, 6.96, 16.515], [0.83, 1.244, 17.294], [-2.993, 4.34, 17.29], [-4.033, 10.077, 17.306], [-0.238, 7.005, 17.293], [-2.518, 11.512, 17.617], [1.289, 8.477, 17.57], [1.768, 3.153, 17.65], [-2.033, 6.215, 17.591], [-2.361, 8.157, 17.922], [1.421, 5.086, 17.948], [-5.17, 5.514, 17.946], [-1.357, 2.458, 17.945], [3.49, 6.205, 18.376], [-0.308, 9.278, 18.36], [-4.668, 7.881, 18.393], [-0.889, 4.813, 18.397], [-2.527, 10.339, 19.229], [1.278, 7.29, 19.204], [-3.09, 5.9, 19.236], [0.701, 2.818, 19.267], [-6.581, 6.579, 19.664], [-2.808, 3.521, 19.68], [2.757, 3.942, 19.681], [-1.026, 7.014, 19.671], [-1.368, 8.943, 19.984], [2.415, 5.881, 20.004], [-4.676, 6.712, 20.008], [-0.894, 3.634, 20.04], [-4.979, 4.726, 20.324], [-1.181, 1.646, 20.32], [-3.164, 8.15, 20.316], [0.621, 5.09, 20.319], [4.004, 5.514, 21.124], [0.169, 8.575, 21.163], [-5.413, 8.171, 21.161], [-1.634, 5.133, 21.113], [-3.89, 9.649, 21.412], [-0.121, 6.566, 21.431], [0.406, 1.238, 21.431], [-3.431, 4.361, 21.469], [-3.822, 6.308, 21.805], [0.074, 3.174, 21.78], [-1.98, 9.753, 21.759], [1.778, 6.725, 21.766], [2.104, 4.339, 22.171], [-1.708, 7.36, 22.206], [-6.082, 5.992, 22.379], [-2.276, 2.948, 22.209]]}, "structure_relaxed_in_r2scan": {"lattice_angstrom": [[4.557, 6.128, 0.0], [-7.596, 6.128, 0.0], [0.252, 2.521, 37.547]], "species": ["Ni", "Ni", "Ni", "Ni", "Ni", "Ni", "Ni", "Ni", "B", "B", "B", "B", "Ni", "Ni", "Ni", "Ni", "B", "Ni", "Ni", "Ni", "Ni", "B", "B", "Ni", "Ni", "Ni", "B", "Ni", "O", "O", "O", "O", "Ga", "Ga", "Ga", "Ga", "O", "O", "O", "O", "Ga", "Ga", "Ga", "Ga", "O", "O", "O", "O", "O", "O", "O", "O", "Ga", "Ga", "Ga", "Ga", "O", "O", "O", "O", "Ga", "Ga", "Ga", "Ga", "O", "O", "O", "O", "O", "O", "O", "O", "Ga", "Ga", "Ga", "Ga", "O", "O", "O", "O", "Ga", "Ga", "Ga", "Ga", "O", "O", "O", "O", "O", "O", "O", "O", "Ga", "Ga", "Ga", "Ga", "O", "O", "O", "O", "Ga", "Ga", "Ga", "Ga", "O", "O", "O", "O", "O", "O", "O", "O", "Ga", "Ga", "Ga", "Ga", "O", "O", "O", "O", "Ga", "Ga", "Ga", "Ga", "O", "O", "O", "O", "O", "O", "O", "O", "Ga", "Ga", "Ga", "Ga", "O", "O", "O", "O", "Ga", "Ga", "Ga", "Ga", "O", "O", "O", "O", "O", "O", "O", "O", "Ga", "Ga", "Ga", "Ga", "O", "O", "O", "O", "Ga", "Ga", "Ga", "Ga", "O", "O", "O", "O", "O", "O", "O", "O", "Ga", "Ga", "Ga", "Ga", "O", "O", "O", "O", "Ga", "Ga", "Ga", "Ga", "O", "O", "O", "O", "B", "B", "Ni", "Ni", "Ni", "Ni", "B", "B", "Ni", "B", "Ni", "Ni", "Ni", "Ni", "Ni", "Ni", "Ni", "B", "B", "B", "B", "Ni", "Ni", "Ni", "Ni", "Ni", "Ni", "Ni", "Ni", "Ni", "Ni", "Ni", "Ni", "Ni", "Ni", "Ni", "Ni", "B", "B", "B", "B", "Ni", "Ni", "Ni", "Ni", "Ni", "Ni", "Ni", "Ni", "B", "B", "B", "B", "Ni", "Ni", "Ni", "Ni", "Ni", "Ni", "Ni", "Ni", "Ni", "Ni", "Ni", "Ni", "Ni", "Ni", "Ni", "Ni", "B", "B", "B", "B", "Ni", "Ni", "Ni", "Ni", "Ni", "Ni", "Ni", "Ni", "B", "B", "B", "B", "Ni", "Ni", "Ni", "Ni", "Ni", "Ni", "Ni", "Ni"], "cartesian_positions_angstrom": [[-4.168, 5.956, -14.486], [-3.975, 10.665, -14.466], [-0.414, 2.821, -14.452], [-0.237, 7.654, -14.443], [-3.67, 8.275, -14.123], [-2.782, 2.659, -14.121], [0.101, 5.206, -13.965], [-6.434, 5.643, -13.926], [-3.103, 4.54, -13.709], [0.811, 1.448, -13.738], [2.003, 5.358, -13.702], [-1.79, 8.402, -13.488], [-1.934, 6.327, -13.446], [1.754, 3.36, -13.479], [3.59, 6.696, -13.409], [-0.329, 9.825, -13.178], [-1.673, 2.184, -12.664], [-1.51, 4.119, -12.561], [1.322, 6.925, -12.719], [-2.585, 10.047, -12.494], [-5.246, 7.255, -12.568], [-4.324, 9.097, -12.382], [-0.509, 5.827, -12.057], [0.151, 2.366, -12.049], [-3.672, 5.268, -11.953], [-2.952, 7.737, -11.926], [-5.811, 5.323, -11.844], [2.76, 4.852, -11.886], [-0.116, 6.28, -10.846], [-6.043, 6.172, -10.741], [2.984, 6.174, -10.585], [-3.093, 6.43, -10.536], [0.027, 9.626, -10.38], [-1.573, 3.444, -10.322], [1.592, 3.452, -10.25], [-3.048, 9.494, -10.184], [0.02, 2.33, -9.992], [1.485, 8.501, -9.927], [-1.437, 8.552, -9.834], [-4.595, 8.531, -9.609], [-0.054, 0.432, -9.502], [-1.538, 6.665, -9.414], [1.543, 6.643, -9.449], [-4.564, 6.648, -9.334], [-1.524, 4.71, -8.869], [-4.561, 4.72, -8.813], [1.453, 4.715, -8.818], [-3.035, 10.815, -8.816], [0.001, 6.77, -8.152], [-6.123, 6.755, -8.118], [3.032, 6.763, -8.076], [-3.017, 6.77, -8.013], [-0.011, 4.832, -7.453], [-1.52, 10.961, -7.434], [-3.047, 4.838, -7.436], [3.023, 4.856, -7.41], [-0.007, 2.93, -7.138], [-3.042, 2.938, -7.108], [-1.524, 9.073, -7.069], [-4.573, 9.098, -7.002], [-0.003, 8.092, -6.808], [-6.088, 8.089, -6.796], [-1.523, 1.97, -6.781], [-3.048, 8.12, -6.744], [-3.04, 11.337, -6.261], [-4.564, 5.208, -6.26], [1.497, 5.22, -6.262], [-1.514, 5.178, -6.274], [-0.0, 7.62, -5.034], [-1.519, 1.496, -5.018], [-3.038, 7.605, -4.998], [-6.083, 7.616, -5.025], [-3.038, 10.878, -4.484], [-4.557, 4.751, -4.484], [1.519, 4.751, -4.484], [-1.519, 4.751, -4.484], [0.0, 3.757, -4.196], [-4.557, 9.885, -4.196], [-3.038, 3.757, -4.196], [-1.519, 9.885, -4.196], [0.0, 1.848, -3.866], [-4.557, 7.976, -3.866], [1.519, 7.976, -3.866], [-1.519, 7.976, -3.866], [-3.038, 12.213, -3.178], [-4.557, 6.085, -3.178], [1.519, 6.085, -3.178], [-1.519, 6.085, -3.178], [0.0, 8.141, -2.462], [-1.519, 2.013, -2.462], [-3.038, 8.141, -2.462], [-6.076, 8.141, -2.462], [0.0, 6.251, -1.775], [3.038, 6.251, -1.775], [-3.038, 6.251, -1.775], [-6.076, 6.251, -1.775], [0.0, 4.341, -1.445], [3.038, 4.341, -1.445], [-3.038, 4.341, -1.445], [-1.519, 10.469, -1.445], [0.0, 9.476, -1.156], [-1.519, 3.348, -1.156], [-3.038, 9.476, -1.156], [1.519, 3.348, -1.156], [0.0, 0.476, -0.616], [-4.557, 6.604, -0.616], [1.519, 6.604, -0.616], [-1.519, 6.604, -0.616], [0.0, 9.008, 0.616], [-1.519, 2.88, 0.616], [-3.038, 9.008, 0.616], [1.519, 2.88, 0.616], [0.0, 0.008, 1.156], [-4.557, 6.136, 1.156], [1.519, 6.136, 1.156], [-1.519, 6.136, 1.156], [0.0, 5.143, 1.445], [3.038, 5.143, 1.445], [-3.038, 5.143, 1.445], [-6.076, 5.143, 1.445], [0.0, 3.233, 1.775], [-4.557, 9.361, 1.775], [-3.038, 3.233, 1.775], [-1.519, 9.361, 1.775], [0.0, 1.343, 2.462], [-4.557, 7.471, 2.462], [1.519, 7.471, 2.462], [-1.519, 7.471, 2.462], [0.0, 9.527, 3.178], [-1.519, 3.399, 3.178], [-3.038, 9.527, 3.178], [1.519, 3.399, 3.178], [0.0, 7.636, 3.866], [-1.519, 1.509, 3.866], [-3.038, 7.636, 3.866], [-6.076, 7.636, 3.866], [0.0, 5.727, 4.196], [3.038, 5.727, 4.196], [-3.038, 5.727, 4.196], [-6.076, 5.727, 4.196], [-4.557, 4.734, 4.484], [-1.519, 4.734, 4.484], [-3.038, 10.861, 4.484], [1.519, 4.734, 4.484], [0.001, 1.872, 5.032], [-4.556, 8.01, 5.004], [1.519, 7.99, 5.021], [-1.511, 7.995, 5.023], [-4.554, 4.277, 6.265], [-1.494, 4.287, 6.28], [-3.03, 10.408, 6.258], [1.522, 4.325, 6.283], [1.528, 7.495, 6.772], [-4.541, 7.515, 6.756], [-1.51, 7.508, 6.781], [0.02, 1.386, 6.796], [-3.026, 6.521, 7.016], [-6.056, 6.543, 7.062], [3.054, 6.552, 7.11], [0.006, 6.559, 7.165], [-3.028, 4.646, 7.418], [-1.52, 10.796, 7.426], [3.059, 4.646, 7.449], [0.026, 4.659, 7.471], [-4.563, 8.851, 8.036], [-3.032, 2.71, 8.074], [-1.486, 8.857, 8.087], [0.046, 2.715, 8.137], [-3.013, 10.902, 8.804], [-4.523, 4.786, 8.827], [-1.45, 4.731, 8.869], [1.537, 4.773, 8.885], [-1.489, 2.807, 9.332], [-0.027, 9.01, 9.388], [-3.021, 8.977, 9.37], [1.578, 2.827, 9.468], [-2.966, 7.092, 9.639], [-6.123, 7.066, 9.823], [3.093, 7.133, 9.886], [-0.009, 7.153, 10.017], [-4.513, 6.126, 10.229], [-1.565, 6.048, 10.337], [1.618, 6.014, 10.365], [-3.033, 12.134, 10.386], [-3.004, 3.247, 10.563], [-4.462, 9.219, 10.577], [-1.495, 9.473, 10.707], [0.192, 3.214, 10.933], [-2.991, 2.631, 11.784], [-1.728, 10.298, 11.84], [-4.568, 7.924, 11.983], [-2.678, 4.73, 11.992], [-3.834, 10.434, 11.974], [0.041, 7.362, 12.107], [0.635, 3.725, 12.106], [-3.215, 6.589, 12.496], [-4.963, 5.61, 12.518], [1.902, 7.346, 12.681], [-2.296, 8.457, 12.705], [1.581, 5.433, 12.626], [-1.226, 2.684, 12.783], [-7.196, 5.848, 13.273], [-1.598, 6.227, 13.475], [2.043, 3.224, 13.51], [-3.48, 2.892, 13.601], [-5.734, 7.272, 13.541], [-0.715, 8.12, 13.829], [3.181, 5.004, 13.762], [-1.892, 4.249, 13.889], [-1.064, 10.056, 13.998], [0.01, 4.338, 14.043], [-3.873, 7.435, 14.206], [2.884, 6.889, 14.218], [-3.53, 5.089, 14.515], [0.337, 1.906, 14.529], [0.519, 6.738, 14.541], [-3.332, 9.749, 14.573], [-5.718, 6.129, 15.26], [-1.924, 3.011, 15.464], [-1.744, 7.747, 15.462], [2.096, 4.75, 15.424], [-5.262, 8.494, 15.884], [-1.426, 5.371, 15.831], [4.193, 5.789, 15.871], [0.276, 8.918, 15.882], [-4.583, 4.741, 16.144], [-0.744, 1.606, 16.182], [-3.345, 8.586, 16.207], [0.484, 5.533, 16.168], [-3.64, 6.593, 16.503], [0.217, 3.529, 16.455], [-1.81, 10.063, 16.454], [2.005, 6.972, 16.52], [0.799, 1.242, 17.327], [-3.025, 4.326, 17.313], [-4.058, 10.07, 17.324], [-0.254, 6.985, 17.31], [-2.538, 11.5, 17.644], [1.269, 8.47, 17.591], [1.734, 3.153, 17.671], [-2.049, 6.21, 17.615], [-2.381, 8.152, 17.937], [1.391, 5.088, 17.941], [-5.189, 5.508, 17.945], [-1.368, 2.458, 17.95], [3.461, 6.2, 18.379], [-0.334, 9.27, 18.365], [-4.69, 7.871, 18.392], [-0.908, 4.797, 18.398], [-2.552, 10.33, 19.25], [1.257, 7.285, 19.221], [-3.106, 5.884, 19.259], [0.686, 2.802, 19.294], [-6.61, 6.565, 19.688], [-2.834, 3.499, 19.695], [2.734, 3.926, 19.685], [-1.039, 6.994, 19.687], [-1.385, 8.923, 19.986], [2.39, 5.867, 20.004], [-4.702, 6.703, 20.002], [-0.915, 3.62, 20.038], [-4.996, 4.709, 20.315], [-1.196, 1.639, 20.323], [-3.188, 8.139, 20.311], [0.598, 5.09, 20.314], [3.975, 5.493, 21.121], [0.143, 8.554, 21.184], [-5.436, 8.145, 21.18], [-1.652, 5.105, 21.126], [-3.904, 9.628, 21.422], [-0.136, 6.547, 21.458], [0.374, 1.226, 21.46], [-3.453, 4.343, 21.464], [-3.846, 6.292, 21.786], [0.048, 3.165, 21.782], [-1.99, 9.731, 21.757], [1.772, 6.71, 21.767], [2.076, 4.319, 22.15], [-1.745, 7.34, 22.19], [-6.103, 5.96, 22.357], [-2.29, 2.934, 22.232]]}}, {"contact_face": "(011)", "contact_strains_percent": [-1.8, -6.2], "area_angstrom2": 74.5, "formula": "B33Ga64Ni93O96", "electron_barrier_eV": 0.82, "hole_barrier_eV": 3.37, "interface_energy_J_per_m2": 1.9, "rough_electron_barriers_at_the_semiconductors_upper_and_lower_faces_from_the_field_in_its_middle_eV": [0.99, 0.64], "k_mesh": [4, 4, 1], "largest_force_eV_per_angstrom": 0.087, "relaxation_settled": true, "thickest_mixed_layer_angstrom": 0.0, "contact_atoms": 126, "contact_atoms_over_3.6_angstrom_from_the_semiconductors": 89, "structure_from_the_learned_potential": {"lattice_angstrom": [[4.557, 6.128, 0.0], [-7.596, 6.128, 0.0], [4.313, 0.479, 38.263]], "species": ["Ni", "Ni", "Ni", "Ni", "Ni", "Ni", "Ni", "Ni", "B", "B", "B", "B", "Ni", "Ni", "Ni", "Ni", "Ni", "Ni", "Ni", "B", "Ni", "B", "Ni", "Ni", "Ni", "Ni", "Ni", "B", "B", "Ni", "B", "O", "O", "O", "O", "Ga", "Ga", "Ga", "Ga", "O", "O", "O", "O", "Ga", "Ga", "Ga", "Ga", "O", "O", "O", "O", "O", "O", "O", "O", "Ga", "Ga", "Ga", "Ga", "O", "O", "O", "O", "Ga", "Ga", "Ga", "Ga", "O", "O", "O", "O", "O", "O", "O", "O", "Ga", "Ga", "Ga", "Ga", "O", "O", "O", "O", "Ga", "Ga", "Ga", "Ga", "O", "O", "O", "O", "O", "O", "O", "O", "Ga", "Ga", "Ga", "Ga", "O", "O", "O", "O", "Ga", "Ga", "Ga", "Ga", "O", "O", "O", "O", "O", "O", "O", "O", "Ga", "Ga", "Ga", "Ga", "O", "O", "O", "O", "Ga", "Ga", "Ga", "Ga", "O", "O", "O", "O", "O", "O", "O", "O", "Ga", "Ga", "Ga", "Ga", "O", "O", "O", "O", "Ga", "Ga", "Ga", "Ga", "O", "O", "O", "O", "O", "O", "O", "O", "Ga", "Ga", "Ga", "Ga", "O", "O", "O", "O", "Ga", "Ga", "Ga", "Ga", "O", "O", "O", "O", "O", "O", "O", "O", "Ga", "Ga", "Ga", "Ga", "O", "O", "O", "O", "Ga", "Ga", "Ga", "Ga", "O", "O", "O", "O", "B", "Ni", "B", "Ni", "Ni", "Ni", "Ni", "Ni", "Ni", "B", "Ni", "Ni", "B", "Ni", "Ni", "Ni", "Ni", "Ni", "Ni", "B", "B", "B", "B", "Ni", "Ni", "Ni", "Ni", "Ni", "Ni", "Ni", "Ni", "Ni", "Ni", "Ni", "Ni", "Ni", "Ni", "Ni", "Ni", "B", "B", "B", "B", "Ni", "Ni", "Ni", "Ni", "Ni", "Ni", "Ni", "Ni", "B", "B", "B", "B", "Ni", "Ni", "Ni", "Ni", "Ni", "Ni", "Ni", "Ni", "Ni", "Ni", "Ni", "Ni", "Ni", "Ni", "Ni", "Ni", "B", "B", "B", "B", "Ni", "Ni", "Ni", "Ni", "Ni", "Ni", "Ni", "Ni", "B", "B", "B", "B", "Ni", "Ni", "Ni", "Ni", "Ni", "Ni", "Ni", "Ni"], "cartesian_positions_angstrom": [[0.216, 9.535, -14.891], [3.989, 6.438, -14.832], [0.057, 4.73, -14.846], [-3.81, 7.895, -14.792], [-2.034, 3.626, -14.562], [-4.082, 10.249, -14.341], [-0.262, 7.127, -14.329], [-5.825, 6.771, -14.106], [-5.503, 4.823, -14.153], [-2.162, 7.073, -14.145], [-1.698, 1.725, -13.952], [1.632, 3.96, -13.966], [0.212, 2.403, -13.847], [-3.682, 5.649, -13.838], [-1.854, 9.067, -13.781], [1.812, 6.011, -13.652], [-1.445, 5.518, -13.021], [-2.459, 11.241, -12.891], [1.188, 8.222, -12.918], [-2.904, 4.067, -12.802], [-5.238, 8.658, -12.732], [-3.367, 9.457, -12.58], [-4.755, 4.111, -12.374], [-0.881, 0.871, -12.346], [-2.987, 7.518, -12.379], [0.64, 4.386, -12.326], [-1.296, 3.207, -12.337], [0.275, 6.414, -12.189], [-6.322, 6.926, -12.105], [3.008, 4.681, -11.818], [-3.346, 5.451, -11.819], [-6.098, 6.508, -10.823], [0.071, 6.451, -10.828], [-3.143, 6.273, -10.746], [3.1, 6.268, -10.685], [1.531, 3.366, -10.261], [-3.11, 9.523, -10.26], [-0.018, 9.482, -10.233], [-1.478, 3.326, -10.113], [-1.592, 8.47, -9.908], [-4.562, 8.469, -9.738], [1.511, 8.5, -9.745], [0.052, 2.366, -9.65], [1.569, 6.612, -9.478], [-0.013, 0.482, -9.414], [-1.503, 6.649, -9.415], [-4.6, 6.63, -9.378], [-1.517, 4.76, -8.895], [-2.996, 10.832, -8.879], [-4.58, 4.723, -8.864], [1.506, 4.726, -8.861], [0.004, 6.765, -8.143], [-3.035, 6.75, -8.115], [-6.09, 6.734, -8.089], [3.042, 6.744, -8.075], [0.016, 4.85, -7.424], [-1.523, 10.943, -7.424], [3.027, 4.839, -7.418], [-3.043, 4.848, -7.407], [-1.512, 9.042, -7.15], [-3.03, 2.952, -7.094], [-4.565, 9.071, -7.093], [-0.009, 2.964, -7.052], [0.013, 8.086, -6.79], [-6.088, 8.097, -6.782], [-3.041, 8.096, -6.784], [-1.518, 1.962, -6.766], [-3.039, 11.308, -6.282], [-4.563, 5.202, -6.277], [1.518, 5.226, -6.27], [-1.515, 5.22, -6.284], [0.001, 7.606, -5.037], [-1.521, 1.463, -5.021], [-3.037, 7.602, -5.034], [-6.078, 7.596, -5.032], [-3.038, 10.878, -4.484], [-4.557, 4.751, -4.484], [1.519, 4.751, -4.484], [-1.519, 4.751, -4.484], [0.0, 3.757, -4.196], [-4.557, 9.885, -4.196], [-3.038, 3.757, -4.196], [-1.519, 9.885, -4.196], [0.0, 1.848, -3.866], [-4.557, 7.976, -3.866], [1.519, 7.976, -3.866], [-1.519, 7.976, -3.866], [-3.038, 12.213, -3.178], [-4.557, 6.085, -3.178], [1.519, 6.085, -3.178], [-1.519, 6.085, -3.178], [0.0, 8.141, -2.462], [-1.519, 2.013, -2.462], [-3.038, 8.141, -2.462], [-6.076, 8.141, -2.462], [0.0, 6.251, -1.775], [3.038, 6.251, -1.775], [-3.038, 6.251, -1.775], [-6.076, 6.251, -1.775], [0.0, 4.341, -1.445], [3.038, 4.341, -1.445], [-3.038, 4.341, -1.445], [-1.519, 10.469, -1.445], [0.0, 9.476, -1.156], [-1.519, 3.348, -1.156], [-3.038, 9.476, -1.156], [1.519, 3.348, -1.156], [0.0, 0.476, -0.616], [-4.557, 6.604, -0.616], [1.519, 6.604, -0.616], [-1.519, 6.604, -0.616], [0.0, 9.008, 0.616], [-1.519, 2.88, 0.616], [-3.038, 9.008, 0.616], [1.519, 2.88, 0.616], [0.0, 0.008, 1.156], [-4.557, 6.136, 1.156], [1.519, 6.136, 1.156], [-1.519, 6.136, 1.156], [0.0, 5.143, 1.445], [3.038, 5.143, 1.445], [-3.038, 5.143, 1.445], [-6.076, 5.143, 1.445], [0.0, 3.233, 1.775], [-4.557, 9.361, 1.775], [-3.038, 3.233, 1.775], [-1.519, 9.361, 1.775], [0.0, 1.343, 2.462], [-4.557, 7.471, 2.462], [1.519, 7.471, 2.462], [-1.519, 7.471, 2.462], [0.0, 9.527, 3.178], [-1.519, 3.399, 3.178], [-3.038, 9.527, 3.178], [1.519, 3.399, 3.178], [0.0, 7.636, 3.866], [-1.519, 1.509, 3.866], [-3.038, 7.636, 3.866], [-6.076, 7.636, 3.866], [0.0, 5.727, 4.196], [3.038, 5.727, 4.196], [-3.038, 5.727, 4.196], [-6.076, 5.727, 4.196], [-4.557, 4.734, 4.484], [-1.519, 4.734, 4.484], [-3.038, 10.861, 4.484], [1.519, 4.734, 4.484], [-0.004, 1.897, 5.02], [-4.554, 8.008, 5.031], [1.522, 8.014, 5.02], [-1.519, 8.006, 5.031], [-4.564, 4.292, 6.273], [-1.517, 4.323, 6.284], [-3.039, 10.396, 6.283], [1.522, 4.268, 6.276], [-1.51, 7.506, 6.778], [1.535, 7.521, 6.77], [-4.564, 7.51, 6.78], [-0.011, 1.41, 6.773], [-6.095, 6.549, 7.065], [0.016, 6.55, 7.103], [3.046, 6.536, 7.094], [-3.039, 6.56, 7.15], [-3.043, 4.657, 7.424], [-1.522, 10.79, 7.428], [0.006, 4.657, 7.434], [3.036, 4.643, 7.431], [-3.016, 2.758, 8.036], [-0.03, 2.745, 8.084], [-1.516, 8.834, 8.115], [-4.55, 8.831, 8.125], [-4.608, 4.797, 8.838], [1.544, 4.761, 8.856], [-3.05, 10.849, 8.882], [-1.496, 4.798, 8.901], [0.056, 8.995, 9.357], [1.468, 2.844, 9.387], [-3.027, 8.921, 9.394], [-1.536, 2.891, 9.505], [-6.076, 7.103, 9.728], [0.015, 7.125, 9.809], [3.019, 7.117, 9.807], [-3.02, 7.076, 9.951], [-3.06, 12.236, 10.197], [-1.46, 6.085, 10.282], [1.521, 6.096, 10.279], [-4.602, 6.086, 10.289], [-3.088, 3.278, 10.555], [0.051, 3.119, 10.71], [-1.504, 9.203, 10.745], [-4.576, 9.284, 10.751], [-1.451, 10.05, 11.826], [0.386, 4.567, 11.889], [-4.665, 8.91, 12.068], [2.883, 4.834, 12.087], [1.055, 8.98, 12.258], [-0.037, 2.041, 12.303], [-6.87, 5.621, 12.33], [-1.174, 7.751, 12.334], [-4.472, 5.084, 12.41], [-0.798, 5.864, 12.752], [-5.093, 7.182, 12.878], [1.138, 6.639, 12.868], [-1.874, 1.967, 12.974], [-3.014, 9.571, 13.166], [-1.632, 3.982, 13.088], [1.708, 3.136, 13.682], [-2.557, 6.199, 13.611], [3.453, 6.482, 13.742], [-0.686, 9.578, 13.889], [1.914, 5.121, 13.853], [0.794, 1.145, 13.913], [-3.397, 4.254, 13.938], [-2.113, 8.101, 14.159], [0.035, 4.91, 14.395], [1.568, 8.473, 14.524], [-2.117, 11.502, 14.641], [-3.97, 8.042, 14.68], [-0.481, 7.228, 14.713], [-0.518, 2.511, 14.78], [-4.254, 10.478, 15.022], [-4.403, 5.627, 14.999], [-2.053, 9.301, 15.83], [1.78, 6.217, 15.611], [-6.04, 7.592, 15.745], [-2.205, 4.55, 15.586], [-2.469, 6.908, 16.158], [1.283, 3.828, 16.197], [0.272, 9.593, 16.227], [4.056, 6.526, 16.234], [-3.153, 10.736, 16.629], [0.602, 7.612, 16.371], [-4.392, 6.865, 16.59], [-0.648, 3.711, 16.418], [-5.912, 5.374, 16.926], [-2.145, 2.298, 16.783], [-4.164, 8.84, 16.93], [-0.315, 5.715, 16.74], [-3.634, 5.325, 17.637], [0.085, 2.286, 17.65], [-0.89, 7.987, 17.64], [2.804, 4.984, 17.656], [-0.634, 9.976, 17.979], [3.131, 6.974, 17.972], [-1.836, 6.126, 17.956], [1.848, 3.075, 18.029], [-5.36, 7.256, 18.318], [-1.526, 4.187, 18.224], [-2.542, 9.879, 18.352], [1.217, 6.842, 18.243], [-3.574, 3.083, 18.728], [-7.43, 6.136, 18.728], [-3.025, 7.508, 18.723], [0.741, 4.501, 18.797], [-5.176, 5.064, 19.569], [-1.399, 2.016, 19.592], [-4.618, 9.527, 19.605], [-0.823, 6.457, 19.619], [-1.105, 8.822, 20.018], [2.654, 5.788, 20.02], [-2.869, 5.336, 20.032], [0.907, 2.257, 20.021], [-6.34, 6.45, 20.347], [-2.553, 3.4, 20.388], [-3.015, 8.696, 20.336], [0.753, 5.662, 20.446], [-4.549, 7.255, 20.66], [-0.769, 4.194, 20.686], [-2.723, 10.701, 20.689], [1.044, 7.648, 20.664], [-2.309, 7.255, 21.545], [1.49, 4.122, 21.429], [-4.119, 3.794, 21.502], [-0.293, 0.7, 21.512], [-3.822, 5.791, 21.765], [-0.017, 2.683, 21.762], [-0.5, 8.051, 21.806], [3.277, 4.917, 21.785], [-3.935, 9.103, 22.091], [-0.237, 6.128, 22.158], [-5.72, 5.673, 22.164], [-1.918, 2.549, 22.16], [-2.257, 4.944, 22.522], [-6.026, 8.028, 22.614], [-1.629, 9.434, 22.602], [2.123, 6.331, 22.512]]}, "structure_relaxed_in_r2scan": {"lattice_angstrom": [[4.557, 6.128, 0.0], [-7.596, 6.128, 0.0], [4.327, 0.564, 38.261]], "species": ["Ni", "Ni", "Ni", "Ni", "Ni", "Ni", "Ni", "Ni", "B", "B", "B", "B", "Ni", "Ni", "Ni", "Ni", "Ni", "Ni", "Ni", "B", "Ni", "B", "Ni", "Ni", "Ni", "Ni", "Ni", "B", "B", "Ni", "B", "O", "O", "O", "O", "Ga", "Ga", "Ga", "Ga", "O", "O", "O", "O", "Ga", "Ga", "Ga", "Ga", "O", "O", "O", "O", "O", "O", "O", "O", "Ga", "Ga", "Ga", "Ga", "O", "O", "O", "O", "Ga", "Ga", "Ga", "Ga", "O", "O", "O", "O", "O", "O", "O", "O", "Ga", "Ga", "Ga", "Ga", "O", "O", "O", "O", "Ga", "Ga", "Ga", "Ga", "O", "O", "O", "O", "O", "O", "O", "O", "Ga", "Ga", "Ga", "Ga", "O", "O", "O", "O", "Ga", "Ga", "Ga", "Ga", "O", "O", "O", "O", "O", "O", "O", "O", "Ga", "Ga", "Ga", "Ga", "O", "O", "O", "O", "Ga", "Ga", "Ga", "Ga", "O", "O", "O", "O", "O", "O", "O", "O", "Ga", "Ga", "Ga", "Ga", "O", "O", "O", "O", "Ga", "Ga", "Ga", "Ga", "O", "O", "O", "O", "O", "O", "O", "O", "Ga", "Ga", "Ga", "Ga", "O", "O", "O", "O", "Ga", "Ga", "Ga", "Ga", "O", "O", "O", "O", "O", "O", "O", "O", "Ga", "Ga", "Ga", "Ga", "O", "O", "O", "O", "Ga", "Ga", "Ga", "Ga", "O", "O", "O", "O", "B", "Ni", "B", "Ni", "Ni", "Ni", "Ni", "Ni", "Ni", "B", "Ni", "Ni", "B", "Ni", "Ni", "Ni", "Ni", "Ni", "Ni", "B", "B", "B", "B", "Ni", "Ni", "Ni", "Ni", "Ni", "Ni", "Ni", "Ni", "Ni", "Ni", "Ni", "Ni", "Ni", "Ni", "Ni", "Ni", "B", "B", "B", "B", "Ni", "Ni", "Ni", "Ni", "Ni", "Ni", "Ni", "Ni", "B", "B", "B", "B", "Ni", "Ni", "Ni", "Ni", "Ni", "Ni", "Ni", "Ni", "Ni", "Ni", "Ni", "Ni", "Ni", "Ni", "Ni", "Ni", "B", "B", "B", "B", "Ni", "Ni", "Ni", "Ni", "Ni", "Ni", "Ni", "Ni", "B", "B", "B", "B", "Ni", "Ni", "Ni", "Ni", "Ni", "Ni", "Ni", "Ni"], "cartesian_positions_angstrom": [[0.205, 9.48, -14.876], [3.98, 6.396, -14.837], [0.026, 4.691, -14.832], [-3.82, 7.868, -14.781], [-2.054, 3.574, -14.562], [-4.094, 10.215, -14.347], [-0.279, 7.092, -14.344], [-5.82, 6.738, -14.156], [-5.516, 4.786, -14.18], [-2.171, 7.033, -14.185], [-1.722, 1.676, -13.97], [1.617, 3.891, -14.007], [0.202, 2.354, -13.858], [-3.684, 5.601, -13.864], [-1.884, 9.046, -13.798], [1.785, 5.954, -13.646], [-1.461, 5.496, -12.998], [-2.473, 11.243, -12.919], [1.174, 8.182, -12.919], [-2.917, 4.024, -12.767], [-5.239, 8.613, -12.739], [-3.365, 9.441, -12.558], [-4.778, 4.109, -12.378], [-0.932, 0.816, -12.37], [-2.995, 7.482, -12.413], [0.627, 4.316, -12.347], [-1.309, 3.162, -12.342], [0.253, 6.324, -12.144], [-6.384, 6.886, -12.1], [3.0, 4.648, -11.805], [-3.31, 5.44, -11.83], [-6.108, 6.534, -10.801], [0.08, 6.476, -10.78], [-3.157, 6.276, -10.74], [3.099, 6.263, -10.652], [1.533, 3.383, -10.257], [-3.1, 9.53, -10.271], [-0.006, 9.488, -10.231], [-1.472, 3.346, -10.12], [-1.581, 8.487, -9.874], [-4.562, 8.495, -9.701], [1.521, 8.529, -9.695], [0.054, 2.39, -9.626], [1.58, 6.635, -9.47], [-0.012, 0.501, -9.414], [-1.488, 6.66, -9.426], [-4.6, 6.648, -9.393], [-1.513, 4.775, -8.874], [-2.994, 10.844, -8.859], [-4.574, 4.736, -8.844], [1.51, 4.741, -8.829], [0.004, 6.781, -8.121], [-3.032, 6.767, -8.111], [-6.082, 6.752, -8.08], [3.048, 6.763, -8.058], [0.02, 4.873, -7.425], [-1.52, 10.964, -7.43], [3.033, 4.856, -7.425], [-3.042, 4.869, -7.42], [-1.511, 9.067, -7.106], [-3.029, 2.979, -7.053], [-4.56, 9.092, -7.056], [-0.005, 2.986, -7.024], [0.015, 8.104, -6.791], [-6.085, 8.114, -6.786], [-3.038, 8.108, -6.79], [-1.516, 1.984, -6.767], [-3.035, 11.319, -6.269], [-4.56, 5.212, -6.264], [1.522, 5.234, -6.255], [-1.515, 5.225, -6.271], [0.001, 7.621, -5.028], [-1.519, 1.483, -5.014], [-3.037, 7.619, -5.028], [-6.077, 7.614, -5.025], [-3.038, 10.878, -4.484], [-4.557, 4.751, -4.484], [1.519, 4.751, -4.484], [-1.519, 4.751, -4.484], [0.0, 3.757, -4.196], [-4.557, 9.885, -4.196], [-3.038, 3.757, -4.196], [-1.519, 9.885, -4.196], [0.0, 1.848, -3.866], [-4.557, 7.976, -3.866], [1.519, 7.976, -3.866], [-1.519, 7.976, -3.866], [-3.038, 12.213, -3.178], [-4.557, 6.085, -3.178], [1.519, 6.085, -3.178], [-1.519, 6.085, -3.178], [0.0, 8.141, -2.462], [-1.519, 2.013, -2.462], [-3.038, 8.141, -2.462], [-6.076, 8.141, -2.462], [0.0, 6.251, -1.775], [3.038, 6.251, -1.775], [-3.038, 6.251, -1.775], [-6.076, 6.251, -1.775], [0.0, 4.341, -1.445], [3.038, 4.341, -1.445], [-3.038, 4.341, -1.445], [-1.519, 10.469, -1.445], [0.0, 9.476, -1.156], [-1.519, 3.348, -1.156], [-3.038, 9.476, -1.156], [1.519, 3.348, -1.156], [0.0, 0.476, -0.616], [-4.557, 6.604, -0.616], [1.519, 6.604, -0.616], [-1.519, 6.604, -0.616], [0.0, 9.008, 0.616], [-1.519, 2.88, 0.616], [-3.038, 9.008, 0.616], [1.519, 2.88, 0.616], [0.0, 0.008, 1.156], [-4.557, 6.136, 1.156], [1.519, 6.136, 1.156], [-1.519, 6.136, 1.156], [0.0, 5.143, 1.445], [3.038, 5.143, 1.445], [-3.038, 5.143, 1.445], [-6.076, 5.143, 1.445], [0.0, 3.233, 1.775], [-4.557, 9.361, 1.775], [-3.038, 3.233, 1.775], [-1.519, 9.361, 1.775], [0.0, 1.343, 2.462], [-4.557, 7.471, 2.462], [1.519, 7.471, 2.462], [-1.519, 7.471, 2.462], [0.0, 9.527, 3.178], [-1.519, 3.399, 3.178], [-3.038, 9.527, 3.178], [1.519, 3.399, 3.178], [0.0, 7.636, 3.866], [-1.519, 1.509, 3.866], [-3.038, 7.636, 3.866], [-6.076, 7.636, 3.866], [0.0, 5.727, 4.196], [3.038, 5.727, 4.196], [-3.038, 5.727, 4.196], [-6.076, 5.727, 4.196], [-4.557, 4.734, 4.484], [-1.519, 4.734, 4.484], [-3.038, 10.861, 4.484], [1.519, 4.734, 4.484], [-0.004, 1.878, 5.012], [-4.554, 7.991, 5.021], [1.522, 7.996, 5.012], [-1.519, 7.99, 5.023], [-4.561, 4.283, 6.262], [-1.515, 4.316, 6.274], [-3.034, 10.39, 6.268], [1.526, 4.262, 6.262], [-1.509, 7.493, 6.78], [1.537, 7.503, 6.772], [-4.563, 7.493, 6.78], [-0.009, 1.39, 6.773], [-6.092, 6.526, 7.034], [0.016, 6.529, 7.07], [3.048, 6.513, 7.061], [-3.036, 6.539, 7.111], [-3.04, 4.642, 7.436], [-1.518, 10.771, 7.437], [0.01, 4.64, 7.441], [3.041, 4.622, 7.436], [-3.014, 2.74, 8.028], [-0.024, 2.729, 8.069], [-1.511, 8.819, 8.11], [-4.542, 8.816, 8.106], [-4.591, 4.781, 8.82], [1.546, 4.746, 8.831], [-3.037, 10.84, 8.86], [-1.49, 4.786, 8.888], [0.064, 8.974, 9.359], [1.474, 2.823, 9.385], [-3.026, 8.912, 9.403], [-1.522, 2.871, 9.502], [-6.076, 7.084, 9.697], [0.035, 7.102, 9.773], [3.024, 7.094, 9.773], [-3.014, 7.059, 9.917], [-3.054, 12.222, 10.214], [-1.445, 6.083, 10.293], [1.535, 6.077, 10.29], [-4.603, 6.075, 10.298], [-3.072, 3.247, 10.547], [0.049, 3.107, 10.685], [-1.488, 9.203, 10.733], [-4.575, 9.264, 10.707], [-1.449, 10.022, 11.849], [0.384, 4.574, 11.876], [-4.634, 8.954, 12.041], [2.888, 4.857, 12.127], [1.037, 8.986, 12.256], [-0.033, 2.051, 12.325], [-6.847, 5.628, 12.344], [-1.234, 7.75, 12.344], [-4.474, 5.083, 12.423], [-0.815, 5.858, 12.714], [-5.052, 7.214, 12.838], [1.113, 6.64, 12.866], [-1.888, 1.957, 12.94], [-3.017, 9.565, 13.171], [-1.646, 3.963, 13.094], [1.701, 3.147, 13.675], [-2.528, 6.16, 13.661], [3.438, 6.509, 13.766], [-0.69, 9.552, 13.893], [1.898, 5.138, 13.873], [0.812, 1.146, 13.896], [-3.411, 4.236, 13.961], [-2.132, 8.092, 14.194], [0.013, 4.914, 14.396], [1.576, 8.456, 14.526], [-2.127, 11.533, 14.666], [-3.988, 8.02, 14.686], [-0.484, 7.233, 14.718], [-0.518, 2.523, 14.786], [-4.254, 10.48, 15.013], [-4.415, 5.622, 15.004], [-2.051, 9.307, 15.845], [1.763, 6.208, 15.639], [-6.057, 7.599, 15.756], [-2.213, 4.541, 15.606], [-2.462, 6.919, 16.168], [1.283, 3.841, 16.198], [0.27, 9.589, 16.221], [4.041, 6.545, 16.253], [-3.154, 10.756, 16.617], [0.584, 7.611, 16.39], [-4.396, 6.876, 16.589], [-0.646, 3.71, 16.419], [-5.915, 5.382, 16.936], [-2.152, 2.286, 16.782], [-4.177, 8.849, 16.919], [-0.342, 5.717, 16.742], [-3.644, 5.34, 17.637], [0.08, 2.299, 17.661], [-0.904, 7.996, 17.655], [2.814, 4.983, 17.667], [-0.644, 9.984, 17.977], [3.114, 6.974, 17.989], [-1.847, 6.128, 17.979], [1.846, 3.088, 18.028], [-5.371, 7.272, 18.312], [-1.541, 4.183, 18.216], [-2.552, 9.884, 18.342], [1.197, 6.835, 18.239], [-3.582, 3.083, 18.7], [-7.431, 6.145, 18.722], [-3.044, 7.523, 18.716], [0.724, 4.507, 18.773], [-5.18, 5.076, 19.57], [-1.404, 2.026, 19.593], [-4.629, 9.54, 19.613], [-0.841, 6.476, 19.633], [-1.101, 8.845, 20.025], [2.656, 5.805, 20.016], [-2.882, 5.359, 20.027], [0.899, 2.276, 20.031], [-6.348, 6.466, 20.346], [-2.566, 3.422, 20.359], [-3.014, 8.712, 20.332], [0.749, 5.678, 20.414], [-4.554, 7.263, 20.653], [-0.776, 4.201, 20.666], [-2.738, 10.72, 20.67], [1.032, 7.664, 20.65], [-2.31, 7.276, 21.54], [1.479, 4.155, 21.428], [-4.113, 3.818, 21.503], [-0.292, 0.723, 21.512], [-3.835, 5.812, 21.78], [-0.033, 2.709, 21.774], [-0.497, 8.066, 21.822], [3.278, 4.936, 21.786], [-3.945, 9.124, 22.082], [-0.228, 6.131, 22.138], [-5.739, 5.692, 22.16], [-1.94, 2.571, 22.147], [-2.252, 4.969, 22.498], [-6.028, 8.055, 22.6], [-1.644, 9.464, 22.561], [2.111, 6.354, 22.486]]}}], "notes_on_the_results": {"notes": ["at electron barriers under 0.31 eV the Fermi level is inside r²SCAN's own conduction band, whose electrons may hold the barrier up", "the search could add or remove atoms at the chemical potentials given, as if from a reservoir, and the interface energy includes what that gained; had the two crystals been their only source, with pure elements left over, the same cells would give 2.00 J/m², or less if those elements reacted in turn", "the valence edge is the highest level on the k-mesh, without spin–orbit coupling, so the gap and the hole barrier may be a little over this method's converged values"]}, "run_times": ["structure search with the learned potential PET-MAD, 3 runs (214 to 286 atoms): 1,330 to 1,778 s each on 16 vCPUs (AMD EPYC).", "r²SCAN relaxation, 3 runs (214 to 286 atoms): 534 to 1,793 s each on 16 vCPUs (AMD EPYC, Intel Xeon).", "r²SCAN single point (214 atoms): 1,347 s on 16 vCPUs (AMD EPYC).", "r²SCAN single point, 2 runs (281 to 286 atoms): 377 to 393 s each on 60 vCPUs (AMD EPYC)."]}